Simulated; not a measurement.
{"formula": "La2Si2O7", "space_group": "P-1", "property": "point defect", "of": {"defect": "Cl on O's site", "site": ["O", "2i", 0.0608, 0.9817, 0.1499]}, "method": {"name": "HSE06 supercell at one k-point, with the atoms relaxed from where r²SCAN left them after a search in PBEsol, and corrected for its size, with r²SCAN's changes of energy in a larger supercell of 176 atoms", "program": "VASP 6.6.1, with our DFT code for the band gap and the permittivities, and pydefect 0.10.1 for the correction", "known_error": "Twenty donors' levels were 0.13 eV from measured ones on average, but the eight deeper than 0.1 eV were 0.3 off and the worst 1.2; those tests had no larger supercell and no relaxation in the hybrid."}, "notes": ["Only the nearest neighbours are listed, so longer bonds may be left out. An element's sites are numbered in the order in which the structure lists them.", "The remaining notes are on the crystal's structure and ground state.", "The gap in r²SCAN is typically 20 to 30% too narrow, by our tests."], "caution": "Some of these results are doubtful; see the notes after them.", "structure": {"cell": {"a": 6.82, "b": 6.875, "c": 12.517, "alpha": 82.84, "beta": 88.3, "gamma": 88.88}, "sites": [["La", "2i", 0.0809, 0.3337, 0.1558], ["La", "2i", 0.2377, 0.7152, 0.3517], ["La", "2i", 0.3226, 0.2631, 0.8615], ["La", "2i", 0.3692, 0.8671, 0.6394], ["Si", "2i", 0.1625, 0.8141, 0.0885], ["Si", "2i", 0.1634, 0.1942, 0.4118], ["Si", "2i", 0.2268, 0.3956, 0.6068], ["Si", "2i", 0.4302, 0.7844, 0.8962], ["O", "2i", 0.0037, 0.3266, 0.9517], ["O", "2i", 0.0182, 0.8663, 0.6546], ["O", "2i", 0.0608, 0.9817, 0.1499], ["O", "2i", 0.0766, 0.4155, 0.7086], ["O", "2i", 0.0926, 0.2832, 0.5242], ["O", "2i", 0.2937, 0.6384, 0.8385], ["O", "2i", 0.2974, 0.3521, 0.3363], ["O", "2i", 0.2995, 0.9035, 0.9827], ["O", "2i", 0.3035, 0.5971, 0.5423], ["O", "2i", 0.3085, 0.67, 0.1655], ["O", "2i", 0.3072, 0.0053, 0.447], ["O", "2i", 0.3804, 0.3151, 0.045], ["O", "2i", 0.4026, 0.2505, 0.6531], ["O", "2i", 0.4886, 0.9621, 0.8039]], "relaxed_in": "r²SCAN", "starting_structure": "a measured one from the Crystallography Open Database"}, "values": {"host_band_gap_eV": 6.88, "stable_charges": [1, -1], "transition_levels": [{"charges": "+1/-1", "above_valence_band_eV": 4.79, "below_conduction_band_eV": 2.09}]}, "ground_state": {"method": "r²SCAN", "program": "our DFT code", "energy_above_hull_meV_per_atom": 0, "magnetic_order": "none"}, "notes_on_the_results": {"notes": ["Charges from +1 to −1 were calculated, in a supercell of 88 atoms whose images lie 9.6 Å apart. There, at one mean-value k-point, away from Γ, VASP relaxed 34 defect structures with PBEsol, and then, with r²SCAN, the best at each charge that the defect held. A relaxation stops, often at its first step in the second functional, once it is predicted to gain under 4 meV more in the first or 8 meV in the second, and that gain is counted. One that runs out of steps may have up to 50 meV left. The size correction (after Kumagai and Oba) uses a static permittivity of 12.8 to 15.3 by axis. Each of three sites of O had its own search through the charges. The numbers here are for the site O3, on which the defect costs least in r²SCAN, to within 0.05 eV, at a charge of −1. Of the 14 sites that O has, only three were calculated.", "VASP then relaxed the perfect cell and three of the defect's structures in HSE06, on the same lattice. The perfect cell's atoms moved by up to 0.05 Å, which gained 0.05 eV, and the defect's structures were given the same moves beforehand. The valence-band top is the perfect cell's highest level, moved by r²SCAN's step from its k-point to the true top. The gap of 6.88 eV is HSE06's by our DFT code on r²SCAN's structure, plus the 0.04 eV by which relaxing widened it at the cell's k-point.", "With r²SCAN, VASP also relaxed the states that are stable or nearly so in a larger supercell, of 176 atoms whose images lie 13.8 Å apart, and corrected them likewise. That changed their energies by −0.04 eV at +1, −0.02 eV at 0 and +0.02 eV at −1. HSE06 wasn't run in that cell, and its energies at those charges are given the same changes.", "As the Fermi level rises through the gap, the defect's charge goes from +1 to −1. (+1/−1) lies 4.79 eV above the valence-band top and 2.09 eV below the conduction-band bottom. It takes more than one electron at once (negative U), and there the charge 0 lies 1.25 eV higher.", "Counting from the valence-band top, the study from r²SCAN's energies, in HSE06's gap of 6.84 eV on r²SCAN's structure, has (+1/−1) at 4.69 eV.", "At a charge of +1, it has 1 Si at 2.07 Å and 1 La at 2.84 Å, where O had 1 Si at 1.59 Å and 1 La at 2.41 Å, and lies 0.3 Å off the site. At a charge of −1, it has 6 O at 2.58 to 3.12 Å, 4 La at 2.78 to 3.01 Å and 1 Si at 2.97 Å, where O had 1 Si at 1.59 Å, 1 La at 2.41 Å and 2 O at 2.66 to 2.70 Å, and lies 1.2 Å off the site, and one O atom has moved 1.4 Å towards the defect's site.", "The defect's own relaxation in HSE06 gained 0.02 eV at +1, 0.02 eV at 0 and 0.02 eV at −1.", "Much of the conduction-band bottom lies on La, whose 4f levels r²SCAN misplaces, so the defect's levels are less sure than usual.", "The levels on the other sites are only for information, and are from r²SCAN's energies in the first supercell, counted from HSE06's valence-band top. On O12 it costs 0.88 eV more in mid-gap, and has (+1/−1) at 5.26 eV. On O8 it costs 2.25 eV more in mid-gap, and has (+1/−1) at 4.78 eV, though that isn't settled. On O8 the levels aren't settled, since at a charge of 0 a run didn't finish or didn't settle. So a lower state on another site may have been missed.", "HSE06 often makes so wide a gap too narrow, by a few tenths of an eV or, in the widest, by over 2 eV, so levels may lie further from one edge or both than is given, and one just inside the true gap may be missed."]}, "run_times": {"this_property": ["Our DFT code, r²SCAN single point (44 atoms, 16 k-points): 25 s on 4 vCPUs (Intel Xeon 6975P-C).", "Our DFT code, HSE06 single point with band energies (44 atoms, 12 k-points, bands at 8 k-points): 15 min on 16 vCPUs (AMD EPYC).", "Our DFT code, r²SCAN single point with band energies (44 atoms, 36 k-points, bands at 4 k-points): 16 s on 16 vCPUs (AMD EPYC).", "Our DFT code, r²SCAN DFPT Γ-point phonons, permittivity and Born charges with their ground state (44 atoms, 16 k-points, further k-points of its own for the field's response): 1.8 min on 16 vCPUs (AMD EPYC).", "pydefect, finite-size charge corrections, 49 runs: 2 to 6 s each on 4 vCPUs, summing to 2.2 min.", "Its runs, timed or not, include those on the perfect crystal, and the semilocal search for the defect's structures."]}}